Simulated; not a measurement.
{"formula": "Ca4Al6O12Te", "space_group": "I-43m", "property": "electronic permittivity and Born charges", "method": {"name": "HSE06 perturbation theory, with the ions held, on the structure from r²SCAN", "program": "dft", "known_error": "In our tests of HSE06 on 19 crystals without moments, the electronic permittivity was typically 2% from the measured one, and at worst 35% too low."}, "notes": ["Those differ slightly, which adds to the error of any difference between the runs, and can by itself fail a check.", "The indices and the reflectance, at normal incidence, hold well below the gap and above the vibrations, and the polarisability is by Clausius and Mossotti's relation.", "Tensors have x along a and y in the plane of a and b, and a Born tensor is that of the atom at its site's listed position, with a row for each direction of the field.", "The structure's stability wasn't tested in HSE06.", "The values leave out spin–orbit coupling.", "The remaining notes are on the crystal's structure and ground state.", "The gap in r²SCAN is typically 20 to 30% too narrow, by our tests.", "With spin–orbit coupling a gap in r²SCAN is usually too narrow, so it needn't be nearer the real one than the gap without."], "caution": "Some of these results are doubtful; see the notes after them.", "structure": {"cell": {"a": 9.161}, "sites": [["Ca", "8c", 0.1968, 0.1968, 0.1968], ["Al", "12d", 0.25, 0.5, 0], ["O", "24g", 0.1504, 0.1504, 0.4371], ["Te", "2a", 0, 0, 0]], "relaxed_in": "r²SCAN", "starting_structure": "a calculated one from the Materials Project"}, "values": {"electronic_permittivity": 2.78, "refractive_index": 1.67, "principal_refractive_indices": [1.669, 1.669, 1.669], "birefringence": 0.0, "reflectance_below_the_gap": 0.063, "electronic_polarisability_Å3_per_formula_unit": 34.2, "electronic_permittivity_tensor": [[2.78, 0, 0], [0, 2.78, 0], [0, 0, 2.78]], "born_charges_e": [{"site": "Ca", "mean": 2.23, "tensor": [[2.23, 0.02, 0.02], [0.02, 2.23, 0.02], [0.02, 0.02, 2.23]]}, {"site": "Al", "mean": 2.55, "tensor": [[2.39, 0, 0], [0, 2.64, -0.03], [0, 0.03, 2.64]]}, {"site": "O", "mean": -1.88, "tensor": [[-1.84, 0.45, 0.02], [0.45, -1.84, 0.02], [0.04, 0.04, -1.95]]}, {"site": "Te", "mean": -1.7}]}, "ground_state": {"method": "r²SCAN", "program": "dft", "energy_above_hull_meV_per_atom": 0, "magnetic_order": "none"}, "notes_on_the_results": {"notes": ["The field's k-mesh was a little too coarse. So HSE06's response is corrected by two thirds of the change that r²SCAN shows from that mesh to a converged one, since HSE06's electronic permittivity changed by about that share in our tests. Uncorrected, the mean electronic permittivity is 2.77."]}, "run_times": {"this_property": ["HSE06 single point (23 atoms, 2×2×2 k-mesh): 11 s on 16 vCPUs (AMD EPYC).", "HSE06 DFPT permittivity and Born charges with their ground state (23 atoms, 2×2×2 k-mesh): 3.1 min on 16 vCPUs (AMD EPYC).", "r²SCAN DFPT permittivity and Born charges with their ground state (23 atoms, 2×2×2 k-mesh): 47 s on 4 vCPUs (AMD EPYC).", "r²SCAN DFPT permittivity and Born charges with their ground state (23 atoms, 3×3×3 k-mesh, further k-points of its own for the field's response): 16 s on 16 vCPUs (AMD EPYC).", "Together these used 59 vCPU-minutes."]}}